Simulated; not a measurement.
{"formula": "BiAlO3", "space_group": "P4mm", "property": "Pockels effect", "method": {"name": "r²SCAN perturbation theory for χ⁽²⁾, the Raman tensors, the Born charges and the vibrations at Γ, in a clamped cell at 0 K and at low optical frequency", "program": "The DFT code, with our own scripts for combining those by Veithen, Gonze and Ghosez's formula", "known_error": "In our tests of χ⁽²⁾, from which the electrons' part follows, on 17 crystals with gaps over 1.5 eV in r²SCAN, a main entry was typically 15% from the one measured with infrared light and at worst 3 times it, in NaNO₂, and small entries were far rougher."}, "notes": ["The electrons' response keeps r²SCAN's own gap, which is about 2.7 eV on its k-mesh, though a mesh can miss the band edges. The electrons' part of r doesn't rest on the vibrations, and is given for its own best directions.", "Where a cation has a lone pair, as Pb, Bi and Sn can, r²SCAN can greatly overstate the polar distortion, as it did in PbTiO₃ and Sn₂P₂S₆.", "The tests that give the known error had no compound of Bi.", "The values leave out spin–orbit coupling.", "The remaining notes are on the crystal's structure and ground state.", "With spin–orbit coupling a gap in r²SCAN is usually too narrow, so it needn't be nearer the real one than the gap without."], "caution": "The crystal's structure or ground state is in some doubt; see the notes after the results.", "values": {"largest_r_pm_per_V": null, "largest_n3r_pm_per_V": null, "largest_n3r_over_the_permittivity_along_the_field_pm_per_V": null, "largest_electrons_part_pm_per_V": 1.17, "refractive_indices_for_light_polarised": {"across c": 2.386, "along c": 2.074}}, "structure": {"cell": {"a": 3.624, "c": 4.497}, "sites": [["Bi", "1a", 0, 0, 0], ["Al", "1b", 0.5, 0.5, 0.4384], ["O", "1b", 0.5, 0.5, 0.8315], ["O", "2c", 0.5, 0, 0.3231]], "relaxed_in": "r²SCAN", "starting_structure": "a calculated one from the Open Quantum Materials Database"}, "ground_state": {"method": "r²SCAN", "program": "dft", "energy_above_hull_meV_per_atom": 54, "magnetic_order": "none"}, "notes_on_the_results": {"notes": ["No r is given. A polar vibration, at 26i cm⁻¹, is too near zero to tell whether the crystal would distort, since for such a vibration a real frequency under 37 cm⁻¹ can't be told from an imaginary one. That vibration's kinetic energy is 63% O, 24% Bi and 13% Al.", "The remaining notes are on the crystal's structure and ground state.", "Another structure of this formula, one built by analogy with a form of BiGaO₃, in space group Pcca, lies 8 meV per atom below the crystal.", "Without spin–orbit coupling, a wide gap in r²SCAN of an oxide of Bi is typically within about 10% of the measured edge of absorption."]}, "run_times": {"this_property": ["r²SCAN DFPT Raman tensors and χ⁽²⁾ with their ground state (5 atoms, 245 k-points, 448-point k-mesh for the density and further k-points of its own for the field's response): 39 s on 16 vCPUs (Intel Xeon).", "r²SCAN DFPT Γ-point phonons, permittivity and Born charges with their ground state (5 atoms, 256 k-points, further k-points of its own for the field's response): 35 s on 4 vCPUs (Intel Xeon).", "r²SCAN DFPT Γ-point phonons with their ground state (5 atoms, 972 k-points): 25 s on 16 vCPUs (Intel Xeon).", "Together these used 19 vCPU-minutes."]}}